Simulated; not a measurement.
{"material": "amorphous SiO₂/largely crystalline HfO₂ with an oxide layer of 75% Pb and 25% Sm", "family": "dipole layers between amorphous silica and largely crystalline hafnia", "design": {"dopant": "Pb", "codopant": "Sm", "share": 25}, "added_cations_1e14_per_cm2": {"Pb": 5.44, "Sm": 1.81}, "method": "Learned potentials made this structure. NEP89 quenched the two films, and PET-MAD relaxed them, and then, with every mass set to 25 u, melted the middle of the stack at 5000 K, held it at 3200 K for 4.5 ps, cooled it to 1400 K in 9 ps and then to 100 K, and relaxed it. r²SCAN in our DFT code at 500 eV (PAW, Γ point, dipole correction) then relaxed it for up to 12 steps, towards 0.12 eV/Å. Atoms tagged 0 stayed where the potentials put them, and those tagged 2 moved as one body. The undoped stacks' and crystalline oxides' values were calculated beforehand in our DFT code, with the same PAW files. A threshold shift is the vacuum step of a blank, which is the same stack with a layer of HfO₂, less this stack's. The learned potential is poor for open 4f shells, so it melted Y in place of Sm, and only the DFT relaxation tells the two apart. There Sm is trivalent, with its 4f electrons held in the core, so their levels are left out of the gap.", "check_against_measurements": "This method missed its check: for six elements, differences between mean shifts were 0.32 V off, where 0.25 was allowed and predicting no change gives 0.44. That supports a large change's direction, and not its size. The other quantities are unchecked. No measured shift was compared for Pb. No measured shift was compared for Sm.", "limits": "There is no silicon channel, gate metal or fixed charge, and the layer was put at the interface by hand. The potentials have no explicit long-range electrostatics. PET-MAD's energies favour large dipoles more than r²SCAN's do, so it probably exaggerates differences between layers. The slab's free faces can set its gap. The melt's height is fixed by an assumed volume for each oxide, which the added thickness mostly repeats.", "note": "This is one small glass. Its step scatters from glass to glass by 0.6 to 1.2 V, depending on the layer, so only the mean of many is a prediction. A state's shares are as our DFT code divides it among the atoms, and another division would give other shares.", "caution": "Some of these results are doubtful; see the notes after them.", "zero_of_the_shifts": "The blank only adds HfO₂ to HfO₂, which should shift nothing, yet its vacuum step lies 0.26 ± 0.05 V from that of the stack with no layer, for an unknown cause. So the zero of these shifts is unsure by about that much, and those from the blank were mostly more negative than the measured ones.", "threshold_shift_of_all_cells_V": {"mean": -0.701, "standard_error": 0.072, "cells": 126, "mean_from_the_stack_with_no_layer": -0.436}, "r2SCAN": {"vacuum_step_hafnia_less_silica_eV": -1.335, "slab_gap_eV": 3.967, "highest_filled_state_shares": {"Si": 0.01, "O": 0.76, "Hf": 0.04, "Pb": 0.19, "Sm": 0.0}, "lowest_empty_state_shares": {"Si": 0.0, "O": 0.43, "Hf": 0.15, "Pb": 0.41, "Sm": 0.01}, "threshold_shift_V": -0.448, "largest_force_left_eV_per_angstrom": 0.691, "dopants": {"Pb": {"effective_coordination_number": 3.48, "oxygen_bond_angstrom": 2.37, "share_of_its_oxygens_on_Si": 0.26, "share_of_its_oxygens_on_Hf": 0.74}, "Sm": {"effective_coordination_number": 5.96, "oxygen_bond_angstrom": 2.379, "share_of_its_oxygens_on_Si": 0.21, "share_of_its_oxygens_on_Hf": 0.86}}, "Si_O_Si_bridges": 43, "oxygens_on_one_Si": 10, "O_O_bonds": 0}, "structure_from_the_learned_potentials": {"cell_angstrom": [10.5, 10.5, 30.0], "elements": "Si Si Si O O Si O Si O O O O O Si O Si O Si O O O Si O O Si O O O O O Si Si Si O Si Si O Si O O O O Si O Si O O O O O Si Si O O O Si Si O O O Si O O Si O O O O O O O O O O Hf O Hf Hf Hf O O Hf O O O O O O Hf Hf O Hf Hf O O Hf Hf O O Hf Hf Hf O O O Hf O Hf O Hf Hf O O O O O Hf O O Hf O O O O O O O O O O Hf O O O O O Hf O O Hf O O O Hf O Pb Pb O O Pb O O O O Pb Pb Sm Pb O O Sm", "tags": "01111111100001010101110111110010001100111110011111000000000100001001011121112222112112211221212212122121211122121112112211112121121122212122222111111111111111111", "positions_angstrom": [[6.223, 4.49, 6.706], [5.919, 4.324, 9.751], [8.35, 2.785, 10.898], [2.888, 0.431, 12.887], [1.323, 2.752, 16.419], [1.338, 5.522, 10.712], [1.132, 4.918, 9.251], [9.2, 6.802, 11.579], [10.344, 5.612, 11.374], [4.187, 0.811, 6.056], [7.568, 8.087, 6.157], [6.368, 3.982, 8.234], [7.666, 4.291, 5.958], [6.187, 9.272, 12.115], [9.73, 7.758, 7.638], [4.167, 1.026, 12.16], [4.166, 2.169, 8.25], [2.351, 9.777, 15.862], [9.373, 4.705, 7.893], [1.409, 9.735, 14.506], [5.347, 0.055, 12.715], [2.17, 9.502, 13.074], [4.89, 8.663, 6.511], [3.82, 10.36, 15.765], [1.294, 1.627, 17.544], [5.565, 5.882, 9.875], [7.804, 6.811, 10.732], [7.159, 9.999, 11.046], [3.679, 10.112, 8.349], [10.27, 10.38, 7.366], [7.457, 0.088, 9.565], [9.988, 9.17, 8.38], [6.169, 7.696, 6.966], [6.127, 0.39, 8.531], [6.368, 7.241, 10.076], [3.831, 4.022, 11.828], [9.416, 6.224, 5.609], [9.2, 7.764, 6.104], [9.718, 3.375, 10.228], [2.255, 4.505, 11.601], [2.975, 8.118, 13.249], [9.97, 8.076, 10.932], [1.008, 8.41, 10.516], [8.571, 9.499, 9.057], [10.389, 3.931, 8.905], [5.498, 8.151, 11.124], [8.059, 1.541, 9.888], [7.128, 3.857, 10.707], [1.905, 7.046, 10.616], [1.405, 0.049, 17.008], [9.216, 4.729, 6.262], [3.746, 9.859, 6.729], [6.428, 7.874, 8.59], [5.076, 3.48, 6.101], [2.205, 9.547, 6.188], [0.645, 10.102, 6.033], [0.906, 2.618, 6.363], [0.977, 9.071, 9.0], [0.717, 1.18, 5.561], [4.53, 3.757, 10.393], [3.995, 2.358, 6.63], [5.842, 6.102, 6.668], [2.51, 2.918, 6.237], [4.596, 0.791, 9.012], [4.269, 0.888, 10.564], [0.59, 2.769, 7.983], [10.373, 3.712, 5.686], [1.396, 9.458, 11.66], [10.183, 8.895, 5.338], [6.764, 8.492, 13.393], [4.1, 2.592, 12.59], [4.334, 5.192, 12.823], [9.76, 4.724, 22.84], [6.866, 9.956, 16.476], [9.99, 4.71, 20.311], [9.397, 4.246, 15.922], [1.011, 0.589, 23.133], [6.26, 8.498, 24.23], [2.756, 3.251, 24.232], [6.26, 9.972, 22.841], [3.372, 3.796, 20.16], [9.767, 1.415, 20.34], [6.259, 1.999, 22.648], [1.073, 0.6, 20.986], [2.712, 7.756, 19.317], [4.508, 1.955, 24.605], [1.01, 1.96, 24.605], [7.497, 7.806, 19.14], [6.299, 1.411, 20.287], [9.76, 3.253, 24.233], [2.761, 9.974, 22.847], [7.676, 9.818, 18.286], [6.257, 3.25, 24.232], [10.177, 4.535, 18.374], [1.01, 7.208, 24.606], [9.763, 8.502, 24.234], [3.252, 6.337, 14.07], [2.76, 2.002, 22.647], [0.683, 3.06, 20.588], [4.509, 0.588, 23.132], [4.507, 5.836, 23.126], [4.069, 3.644, 18.161], [6.263, 7.248, 22.643], [4.658, 6.067, 20.95], [8.006, 1.955, 24.604], [8.903, 7.937, 20.602], [7.687, 7.119, 15.859], [2.492, 2.073, 20.599], [8.011, 7.205, 24.599], [1.009, 5.841, 23.13], [6.322, 5.207, 19.875], [1.006, 4.402, 24.659], [5.838, 3.291, 19.562], [4.835, 5.536, 18.506], [9.207, 8.774, 17.324], [4.508, 4.396, 24.654], [8.723, 6.711, 17.485], [1.187, 5.682, 20.996], [9.766, 2.004, 22.649], [2.76, 8.5, 24.232], [0.149, 6.688, 16.88], [7.7, 1.301, 18.608], [5.967, 10.083, 19.42], [7.974, 0.709, 21.118], [8.008, 4.397, 24.655], [8.113, 5.846, 20.976], [9.762, 9.974, 22.846], [7.538, 5.194, 18.258], [5.148, 2.771, 16.848], [6.259, 4.722, 22.84], [2.883, 5.823, 19.898], [8.641, 3.189, 20.122], [4.511, 7.203, 24.599], [2.758, 7.251, 22.646], [9.77, 7.254, 22.646], [10.371, 1.62, 18.346], [8.008, 5.836, 23.128], [2.421, 4.96, 17.976], [2.756, 4.724, 22.844], [8.009, 0.586, 23.132], [4.512, 9.645, 24.657], [8.008, 9.646, 24.658], [1.012, 9.65, 24.662], [0.847, 4.787, 16.592], [8.94, 6.614, 13.148], [9.933, 4.073, 13.581], [4.383, 8.781, 20.687], [8.585, 2.592, 12.464], [4.673, 6.616, 15.315], [5.591, 1.133, 15.403], [1.775, 5.337, 14.866], [9.475, 9.662, 19.777], [2.428, 8.28, 16.494], [10.045, 6.955, 19.442], [6.803, 6.181, 14.021], [4.685, 7.836, 17.114], [0.839, 8.404, 18.117], [8.458, 9.1, 14.982], [4.363, 0.971, 20.958], [2.62, 1.883, 18.507], [8.495, 3.233, 17.779]]}, "structure_after_r2SCAN": {"cell_angstrom": [10.5, 10.5, 30.0], "elements": "Si Si Si O O Si O Si O O O O O Si O Si O Si O O O Si O O Si O O O O O Si Si Si O Si Si O Si O O O O Si O Si O O O O O Si Si O O O Si Si O O O Si O O Si O O O O O O O O O O Hf O Hf Hf Hf O O Hf O O O O O O Hf Hf O Hf Hf O O Hf Hf O O Hf Hf Hf O O O Hf O Hf O Hf Hf O O O O O Hf O O Hf O O O O O O O O O O Hf O O O O O Hf O O Hf O O O Hf O Pb Pb O O Pb O O O O Pb Pb Sm Pb O O Sm", "tags": "01111111100001010101110111110010001100111110011111000000000100001001011121112222112112211221212212122121211122121112112211112121121122212122222111111111111111111", "positions_angstrom": [[6.223, 4.49, 6.706], [5.907, 4.326, 9.746], [8.348, 2.784, 10.9], [2.711, 0.573, 12.479], [1.562, 3.276, 16.137], [1.272, 5.512, 10.809], [1.065, 4.958, 9.324], [9.192, 6.858, 11.58], [10.307, 5.598, 11.562], [4.187, 0.811, 6.056], [7.568, 8.087, 6.157], [6.368, 3.982, 8.234], [7.666, 4.291, 5.958], [6.098, 9.319, 12.098], [9.73, 7.758, 7.638], [4.132, 1.117, 12.111], [4.166, 2.169, 8.25], [2.557, 10.363, 15.615], [9.373, 4.705, 7.893], [1.467, 10.048, 14.394], [5.246, 0.103, 12.714], [2.113, 9.666, 12.95], [4.89, 8.663, 6.511], [3.822, 11.234, 15.278], [1.475, 2.17, 17.279], [5.56, 5.884, 9.865], [7.744, 6.785, 10.82], [7.112, 10.022, 11.047], [3.679, 10.112, 8.349], [10.27, 10.38, 7.366], [7.451, 0.091, 9.558], [9.988, 9.17, 8.38], [6.169, 7.696, 6.966], [6.127, 0.39, 8.531], [6.351, 7.243, 10.086], [3.838, 4.086, 11.803], [9.416, 6.224, 5.609], [9.2, 7.764, 6.104], [9.711, 3.386, 10.231], [2.235, 4.475, 11.624], [3.115, 8.43, 13.163], [9.952, 7.899, 10.634], [0.982, 8.359, 10.488], [8.571, 9.499, 9.057], [10.389, 3.931, 8.905], [5.452, 8.178, 11.096], [8.082, 1.528, 9.902], [7.096, 3.818, 10.711], [1.903, 7.02, 10.708], [1.572, 0.607, 16.744], [9.216, 4.729, 6.262], [3.746, 9.859, 6.729], [6.428, 7.874, 8.59], [5.076, 3.48, 6.101], [2.205, 9.547, 6.188], [0.645, 10.102, 6.033], [0.906, 2.618, 6.363], [0.977, 9.071, 9.0], [0.717, 1.18, 5.561], [4.5, 3.78, 10.362], [3.995, 2.358, 6.63], [5.842, 6.102, 6.668], [2.51, 2.918, 6.237], [4.596, 0.791, 9.012], [4.396, 0.992, 10.547], [0.59, 2.769, 7.983], [10.373, 3.712, 5.686], [1.138, 9.353, 11.725], [10.183, 8.895, 5.338], [6.667, 8.579, 13.394], [4.12, 2.67, 12.598], [4.39, 5.309, 12.689], [9.864, 5.308, 22.58], [6.961, 10.484, 16.186], [10.059, 5.268, 20.022], [9.598, 4.435, 15.532], [1.115, 1.173, 22.873], [6.364, 9.081, 23.97], [2.86, 3.834, 23.972], [6.364, 10.555, 22.58], [3.554, 4.299, 19.904], [9.856, 1.978, 20.006], [6.363, 2.582, 22.387], [1.162, 1.18, 20.732], [2.891, 8.231, 19.096], [4.612, 2.538, 24.345], [1.114, 2.543, 24.345], [7.644, 8.41, 18.955], [6.405, 1.899, 20.041], [9.863, 3.836, 23.972], [2.865, 10.558, 22.586], [7.761, 10.33, 17.985], [6.36, 3.833, 23.972], [10.046, 5.234, 18.024], [1.114, 7.791, 24.346], [9.867, 9.085, 23.974], [3.418, 6.6, 13.871], [2.864, 2.585, 22.386], [0.788, 3.635, 20.234], [4.613, 1.171, 22.872], [4.611, 6.419, 22.865], [4.234, 4.122, 17.895], [6.367, 7.831, 22.383], [4.756, 6.606, 20.707], [8.109, 2.538, 24.343], [9.046, 8.575, 20.391], [7.807, 7.467, 15.75], [2.6, 2.616, 20.34], [8.114, 7.788, 24.339], [1.113, 6.424, 22.869], [6.412, 5.7, 19.72], [1.11, 4.985, 24.398], [5.983, 3.784, 19.315], [4.905, 6.014, 18.293], [9.294, 9.266, 17.059], [4.612, 4.979, 24.393], [8.895, 7.24, 17.397], [1.278, 6.212, 20.724], [9.87, 2.587, 22.388], [2.864, 9.083, 23.972], [0.295, 7.225, 16.596], [7.908, 1.773, 18.411], [6.054, 10.629, 19.126], [8.09, 1.229, 20.867], [8.112, 4.98, 24.394], [8.21, 6.403, 20.729], [9.866, 10.558, 22.585], [7.53, 5.816, 18.085], [5.589, 3.357, 16.699], [6.363, 5.305, 22.58], [2.976, 6.293, 19.637], [8.719, 3.749, 19.857], [4.615, 7.786, 24.338], [2.862, 7.834, 22.385], [9.874, 7.837, 22.386], [10.555, 2.194, 18.065], [8.112, 6.42, 22.867], [2.477, 5.409, 17.746], [2.86, 5.307, 22.583], [8.113, 1.169, 22.872], [4.616, 10.228, 24.397], [8.112, 10.23, 24.398], [1.116, 10.233, 24.402], [0.902, 5.276, 16.338], [9.009, 7.135, 13.113], [10.382, 3.525, 13.555], [4.501, 9.268, 20.426], [8.599, 2.594, 12.466], [4.747, 6.705, 15.239], [5.801, 1.684, 15.12], [1.866, 5.753, 14.635], [9.634, 10.237, 19.496], [2.834, 8.944, 16.345], [10.169, 7.547, 19.246], [7.042, 6.315, 13.99], [4.945, 8.114, 16.876], [1.029, 8.99, 17.862], [8.556, 9.35, 14.67], [4.463, 1.508, 20.708], [2.808, 2.394, 18.25], [8.298, 3.767, 17.425]]}, "notes_on_the_results": {"known_limit": "Where our DFT code holds a lanthanide's 4f shell in the core, it uses pslibrary's PAW files with an added f projector. That projector was set by agreement with VASP, so a repeat in VASP isn't wholly independent. "}, "run_times": ["melt and quench of 2 cells with the learned potential PET-MAD, 64 runs (161 atoms): 2,015 to 6,331 s each on 4 vCPUs (AMD EPYC, Intel Xeon).", "r²SCAN relaxation in our DFT code, 127 runs (161 atoms): 126 to 974 s each on 16 vCPUs (AMD EPYC, Intel Xeon).", "HSE06 single point in our DFT code, 4 runs (161 atoms): 677 to 1,255 s each on 16 vCPUs (AMD EPYC, Intel Xeon)."]}